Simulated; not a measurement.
{"formula": "RbBeScTe3", "space_group": "Cmcm", "property": "band gap", "method": {"name": "HSE06, without phonons or spin–orbit coupling, but for the values that name the coupling", "program": "dft", "known_error": "In our tests on 150 semiconductors to which it gave 1 to 4 eV, HSE06 missed the measured gap by 0.3 eV on average, and was up to about 1 eV too narrow in ionic ones."}, "notes": ["The change that spin–orbit coupling makes to the gap is from HSE06 made self-consistent with it.", "In our tests on 16 gaps under 4 eV, HSE06 with the coupling was 0.2 eV narrower than measured on average, and it can be 1 eV narrower in an ionic crystal.", "Coordinates of k are in the reciprocal axes of the conventional cell."], "structure": {"cell": {"a": 4.143, "b": 16.012, "c": 11.071}, "sites": [["Rb", "4c", 0, 0.2566, 0.25], ["Be", "4c", 0, 0.5376, 0.25], ["Sc", "4a", 0, 0, 0], ["Te", "4c", 0, 0.943, 0.25], ["Te", "8f", 0, 0.3794, 0.5634]], "relaxed_in": "r²SCAN+rVV10", "starting_structure": "a calculated one from the Open Quantum Materials Database"}, "values": {"band_gap_eV": 1.62, "gap_type": "indirect", "valence_top_at": "Γ", "conduction_bottom_at": "zone-boundary point k = (0, 1, 0)", "least_direct_gap_eV": 1.7, "least_direct_gap_at": "Γ", "band_gap_with_spin_orbit_eV": 1.39, "least_direct_gap_with_spin_orbit_eV": 1.47}, "ground_state": {"method": "r²SCAN+rVV10", "program": "dft", "energy_above_hull_meV_per_atom": 6, "band_gap_eV": 1.15, "band_gap_with_spin_orbit_eV": 0.95, "magnetic_order": "none"}, "run_times": {"this_property": ["HSE06 single point with band energies, 2 runs (12 atoms): 11 s (10 k-points, bands at 1 k-point) and 34 s (60 k-points, bands at 3 k-points) on 16 vCPUs (Intel Xeon).", "HSE06+SOC single point with band energies (12 atoms, 10 k-points, bands at 1 k-point): 74 s on 16 vCPUs (Intel Xeon).", "Together these used 32 vCPU-minutes."]}}